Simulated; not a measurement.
{"formula": "Cu2ZnSnSe3S", "space_group": "Cm", "property": "electric field gradients and quadrupole couplings", "method": {"name": "r²SCAN", "program": "dft", "known_error": "In our tests on 74 crystals, 83 quadrupole couplings of various elements lay typically 10% from the measured ones, and within 25% four times in five, though small ones can be far off."}, "notes": ["The gradients are for atoms at rest. Vzz is the tensor's principal value of largest size. A coupling is the size of eQVzz/h, for the isotope's tabulated quadrupole moment Q (Stone, IAEA, INDC(NDS)-0833, 2021). A site's number counts its element's sites in the structure's order.", "Spin–orbit coupling is left out, which can move the gradients at and beside Sn. In our tests it moved some heavy elements' by next to nothing, and Bi's in Bi₂Se₃ by over half.", "The remaining notes are on the crystal's structure and ground state.", "r²SCAN puts Cu's and Ag's filled d levels too high, so such a compound's gap is typically 0.6 to 1.1 eV too narrow, and can close."], "values": {"sites": {"Cu": {"Vzz_1e21_V_per_m2": -1.71, "asymmetry": 0.51, "Vzz_axis": "at 25° to its shortest bond (to S)", "isotope": "63Cu", "quadrupole_coupling_size_MHz": 9.11, "highest_NQR_line_MHz": 4.74}, "Zn": {"Vzz_1e21_V_per_m2": -0.8, "asymmetry": 0.08, "isotope": "67Zn", "quadrupole_coupling_size_MHz": 2.37, "highest_NQR_line_MHz": 0.711}, "Sn": {"Vzz_1e21_V_per_m2": 1.87, "asymmetry": 0.7}, "Se1": {"Vzz_1e21_V_per_m2": 25.1, "asymmetry": 0.28}, "Se2": {"Vzz_1e21_V_per_m2": 25.7, "asymmetry": 0.48}, "S": {"Vzz_1e21_V_per_m2": 9.98, "asymmetry": 0.39, "isotope": "33S", "quadrupole_coupling_size_MHz": 16.8, "highest_NQR_line_MHz": 8.59}}}, "structure": {"cell": {"a": 7.919, "b": 7.966, "c": 6.894, "beta": 125.12}, "sites": [["Cu", "4b", 0, 0.2357, 0], ["Zn", "2a", -0.0032, 0, 0.4789], ["Sn", "2a", 0.4885, 0, 0.4852], ["Se", "2a", 0.615, 0, 0.2141], ["Se", "4b", 0.1282, 0.24, 0.7553], ["S", "2a", 0.1062, 0, 0.2249]], "relaxed_in": "r²SCAN", "starting_structure": "a calculated one from the Materials Project"}, "ground_state": {"method": "r²SCAN", "program": "dft", "energy_above_hull_meV_per_atom": 20, "magnetic_order": "none"}, "notes_on_the_results": {"notes": ["By Löwdin's projections, Cu's d orbitals hold 9.81 electrons, and dxy + dx²−y² − (dxz + dyz)/2 − dz² is 0.00, with z along the axis of Vzz. These counts move charge from anions to cations, so they compare only between sites with like neighbours, and to about 0.03 electron. A positive imbalance makes Vzz more positive, but uneven p orbitals, which aren't counted, often outweigh it.", "At Zn, Sn, Se1, Se2 and S, a coarser mesh of k-points may change the gradient by up to a quarter, or by 0.04 × 10²¹ V/m² where it is small."]}, "run_times": {"this_property": ["r²SCAN single point with electric field gradients, 2 runs (8 atoms): 32 s (1,024 k-points) and 48 s (2,304 k-points) on 16 vCPUs (AMD EPYC).", "r²SCAN single point (8 atoms, 567 k-points): 26 s on 16 vCPUs (AMD EPYC).", "Together these used 28 vCPU-minutes."]}}